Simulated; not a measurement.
{"formula": "NaAs", "space_group": "P2_1/c", "property": "effective masses", "method": {"name": "r²SCAN without spin–orbit coupling or phonons, as the bare bands' conductivity masses, averaged over each edge's carriers at 300 K", "program": "The DFT code and BoltzTraP2 26.3.1", "known_error": "In our tests against HSE06 with spin–orbit coupling, r²SCAN's mean masses were 8% off for the electrons of 12 semiconductors and 13% off for the holes of nine, which were mostly too light."}, "notes": ["A carrier's mass is the harmonic mean over directions.", "The distance to the next band is the least at one k-point, among the states within 0.1 eV of the edge.", "Coordinates of k are in the reciprocal axes of the conventional cell."], "values": {"electron_mass_mₑ": 0.37, "electron_masses_by_direction_mₑ": {"at 3° from the normal to the bc plane": 0.28, "along b": 0.4, "at 3° from c": 0.5}, "electron_density_of_states_mass_mₑ": 0.56, "effective_density_of_conduction_states_at_300_K_per_cm3": 1.1e+19, "conduction_bottom_at": "near k = (0.27, 0, −0.06)", "distance_to_the_next_conduction_band_eV": 0.58, "hole_mass_mₑ": 1.6, "hole_masses_by_direction_mₑ": {"at 2° from c": 0.96, "along b": 1.9, "at 2° from the normal to the bc plane": 3.1}, "hole_density_of_states_mass_mₑ": 4.9, "effective_density_of_valence_states_at_300_K_per_cm3": 2.7e+20, "valence_top_at": "near k = (0.17, 0.12, 0.1)", "distance_to_the_next_valence_band_eV": 0.1}, "structure": {"cell": {"a": 6.226, "b": 5.848, "c": 11.52, "beta": 116.74}, "sites": [["Na", "4e", 0.2193, 0.11, 0.3301], ["Na", "4e", 0.2348, 0.6627, 0.5323], ["As", "4e", 0.3138, 0.161, 0.619], ["As", "4e", 0.3188, 0.6068, 0.2888]], "relaxed_in": "r²SCAN", "starting_structure": "a calculated one from the Materials Project"}, "ground_state": {"method": "r²SCAN", "program": "dft", "energy_above_hull_meV_per_atom": 0, "magnetic_order": "none"}, "notes_on_the_results": {"notes": ["The remaining notes are on the crystal's structure and ground state.", "At its size, the gap in r²SCAN is typically 20 to 40% too narrow, by our tests, and can be under half the real one."]}, "run_times": {"this_property": ["r²SCAN single point with band energies, 6 runs (16 atoms, 60 k-points): from 8 s (bands at 48 k-points) to 48 s (bands at 320 k-points) on 16 vCPUs, summing to 2.4 min.", "r²SCAN single point with band energies (16 atoms, 60 k-points, bands at 2 k-points): 16 s on 4 vCPUs (AMD EPYC).", "BoltzTraP2, band interpolation and Boltzmann transport (16 atoms, 5 bands, 731 irreducible k-points): 30 s on 4 vCPUs (Intel Xeon).", "Together these used 41 vCPU-minutes."]}}